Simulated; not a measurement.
{"material": "amorphous SiO₂/largely crystalline HfO₂ with an oxide layer of 75% Gd and 25% Be", "family": "dipole layers between amorphous silica and largely crystalline hafnia", "design": {"dopant": "Be", "codopant": "Gd", "share": 75}, "added_cations_1e14_per_cm2": {"Be": 1.81, "Gd": 5.44}, "method": "Learned potentials made this structure. NEP89 quenched the two films, and PET-MAD relaxed them, and then, with every mass set to 25 u, melted the middle of the stack at 5000 K, held it at 3200 K for 4.5 ps, cooled it to 1400 K in 9 ps and then to 100 K, and relaxed it. r²SCAN in VASP at 420 eV (PAW, Γ point, dipole correction) then relaxed it for up to 12 steps, towards 0.12 eV/Å. Atoms tagged 0 stayed where the potentials put them, and those tagged 2 moved as one body. A threshold shift is the vacuum step of a blank, which is the same stack with a layer of HfO₂, less this stack's. The learned potential is poor for open 4f shells, so it melted Y in place of Gd, and only the DFT relaxation tells the two apart. There Gd is trivalent, with its 4f electrons held in the core, so their levels are left out of the gap. Our DFT code has no PAW file of Eu, Gd or Yb with 4f in the core, so VASP calculated these cells. The undoped ones are our DFT code's.", "check_against_measurements": "This method missed its check: for six elements, differences between mean shifts were 0.32 V off, where 0.25 was allowed and predicting no change gives 0.44. That supports a large change's direction, and not its size. The other quantities are unchecked. No measured shift was compared for Be. Measured with Gd alone, in other stacks: about −0.35 V from a cap of unknown dose, though +0.11 V without the gate's silicon overlayer (Caraveo-Frescas et al., Applied Physics Letters, 2012).", "limits": "There is no silicon channel, gate metal or fixed charge, and the layer was put at the interface by hand. The potentials have no explicit long-range electrostatics. PET-MAD's energies favour large dipoles more than r²SCAN's do, so it probably exaggerates differences between layers. The slab's free faces can set its gap. The melt's height is fixed by an assumed volume for each oxide, which the added thickness mostly repeats.", "note": "This is one small glass. Its step scatters from glass to glass by 0.6 to 1.2 V, depending on the layer, so only the mean of many is a prediction. A state's shares are of its weight inside VASP's PAW spheres, and another division would give other shares.", "zero_of_the_shifts": "The blank only adds HfO₂ to HfO₂, which should shift nothing, yet its vacuum step lies 0.26 ± 0.05 V from that of the stack with no layer, for an unknown cause. So the zero of these shifts is unsure by about that much, and those from the blank were mostly more negative than the measured ones.", "threshold_shift_of_all_cells_V": {"mean": -0.339, "standard_error": 0.062, "cells": 125, "mean_from_the_stack_with_no_layer": -0.072}, "r2SCAN": {"vacuum_step_hafnia_less_silica_eV": -1.173, "slab_gap_eV": 4.053, "highest_filled_state_shares": {"Si": 0.0, "O": 0.92, "Hf": 0.03, "Gd": 0.05, "Be": 0.0}, "lowest_empty_state_shares": {"Si": 0.0, "O": 0.15, "Hf": 0.85, "Gd": 0.0, "Be": 0.0}, "threshold_shift_V": -0.849, "largest_force_left_eV_per_angstrom": 0.3, "dopants": {"Be": {"effective_coordination_number": 3.26, "oxygen_bond_angstrom": 1.606, "share_of_its_oxygens_on_Si": 0.43, "share_of_its_oxygens_on_Hf": 0.43}, "Gd": {"effective_coordination_number": 4.39, "oxygen_bond_angstrom": 2.253, "share_of_its_oxygens_on_Si": 0.59, "share_of_its_oxygens_on_Hf": 0.55}}, "Si_O_Si_bridges": 41, "oxygens_on_one_Si": 14, "O_O_bonds": 0}, "structure_from_the_learned_potentials": {"cell_angstrom": [10.5, 10.5, 29.0], "elements": "Si O Si O Si O Si Si O O O Si O Si O O O Si O O O O Si O Si O O O O Si O O O O O O Si Si Si Si Si O O O O O Si O O O O O O O O O Si O O O Si Si O O O Si O Si O O Si Si O O Hf Hf O O Hf O Hf O O O O Hf Hf O Hf O Hf O O Hf O O O O O Hf O Hf O O O O Hf O O O O Hf O O Hf O O Hf Hf O O Hf O Hf Hf O Hf O O O Hf O O O Hf O O O O O O Hf Hf O Gd O O Be O O O Gd Gd O Gd O Gd O O O Gd Be O", "tags": "0101000011111101111111011001100100101110100001111000001000010100110100101212211221211221122211122111212111112212111122111222121212212212221212221111111111111111111", "positions_angstrom": [[3.743, 9.258, 7.375], [5.622, 2.392, 11.353], [0.996, 9.025, 6.533], [3.34, 9.89, 11.672], [5.669, 6.847, 7.541], [3.729, 0.395, 7.588], [1.188, 6.043, 6.214], [9.689, 3.949, 5.983], [5.823, 10.332, 13.052], [3.085, 1.948, 10.912], [9.098, 3.991, 12.452], [8.72, 1.358, 9.405], [1.26, 8.236, 10.664], [3.423, 5.306, 11.513], [6.398, 7.084, 8.966], [1.512, 7.232, 13.34], [6.717, 3.789, 17.007], [8.294, 7.492, 15.494], [10.305, 4.539, 10.113], [9.134, 0.244, 10.515], [8.663, 3.212, 15.335], [0.91, 0.643, 12.124], [3.985, 4.706, 6.335], [4.518, 6.488, 11.724], [7.464, 4.312, 15.626], [5.349, 4.508, 5.41], [6.988, 3.467, 7.243], [8.571, 2.715, 10.225], [9.529, 9.315, 12.606], [10.188, 5.199, 8.648], [9.614, 4.097, 7.61], [5.046, 8.004, 13.778], [8.946, 6.193, 8.933], [3.477, 3.138, 6.574], [1.92, 5.832, 11.158], [4.702, 2.614, 8.656], [10.288, 3.05, 15.569], [8.819, 7.849, 12.379], [4.421, 2.735, 10.326], [4.295, 1.884, 7.271], [8.895, 4.138, 10.896], [2.595, 9.152, 6.226], [4.532, 5.652, 7.586], [8.241, 4.316, 5.277], [0.747, 9.041, 8.144], [3.946, 4.291, 10.396], [1.092, 7.081, 11.795], [7.711, 7.746, 11.105], [9.961, 6.82, 11.866], [8.18, 1.117, 6.239], [0.695, 7.567, 5.867], [9.844, 1.242, 8.248], [0.072, 10.287, 6.045], [0.232, 5.026, 5.396], [9.025, 1.399, 12.942], [2.716, 5.594, 5.81], [6.854, 4.629, 6.092], [5.634, 1.477, 6.459], [7.288, 1.22, 8.65], [9.758, 8.132, 15.92], [9.772, 1.103, 6.597], [9.796, 0.309, 11.996], [5.046, 8.304, 7.038], [3.22, 8.6, 8.768], [7.597, 5.144, 10.686], [7.674, 6.552, 9.884], [6.85, 6.189, 6.602], [1.754, 9.075, 9.386], [0.929, 5.877, 7.825], [10.278, 2.436, 5.799], [2.34, 0.546, 11.208], [7.044, 1.832, 7.154], [0.183, 1.541, 16.087], [3.181, 3.043, 21.71], [5.661, 8.129, 17.781], [1.932, 6.535, 23.296], [6.035, 4.789, 23.72], [1.865, 4.916, 19.696], [3.366, 10.039, 19.574], [0.785, 4.786, 23.723], [1.932, 3.037, 23.296], [4.331, 1.33, 20.1], [8.43, 3.036, 21.711], [9.528, 10.064, 18.127], [6.395, 4.163, 14.405], [9.844, 8.285, 22.192], [7.182, 3.038, 23.297], [4.827, 10.072, 18.106], [3.003, 2.973, 19.568], [0.788, 8.286, 23.717], [4.594, 8.289, 22.192], [5.709, 10.039, 21.907], [4.345, 4.797, 20.092], [5.564, 4.82, 18.454], [0.422, 4.428, 16.193], [0.787, 1.288, 23.719], [8.429, 6.54, 21.71], [9.68, 1.334, 20.066], [6.775, 6.425, 18.126], [4.752, 9.69, 14.86], [3.228, 4.791, 23.668], [8.231, 6.556, 19.548], [0.458, 6.534, 21.907], [4.358, 3.16, 18.073], [1.842, 8.456, 19.53], [4.272, 6.425, 18.006], [8.273, 10.102, 19.629], [1.735, 6.703, 17.668], [0.46, 3.038, 21.906], [3.179, 10.037, 21.709], [2.914, 10.233, 14.663], [9.845, 4.785, 22.193], [1.927, 0.977, 19.472], [7.096, 4.589, 19.744], [0.385, 1.235, 18.201], [9.572, 3.054, 18.046], [8.479, 1.291, 23.668], [1.931, 10.036, 23.294], [0.283, 8.285, 18.15], [1.55, 2.993, 18.155], [4.369, 8.208, 20.014], [9.845, 1.288, 22.193], [6.037, 1.287, 23.722], [7.181, 6.538, 23.295], [8.367, 3.011, 19.611], [3.229, 8.288, 23.667], [2.91, 6.67, 19.559], [3.229, 1.289, 23.662], [7.106, 8.558, 19.289], [8.476, 4.789, 23.665], [4.594, 4.789, 22.193], [9.579, 8.267, 20.018], [8.48, 8.288, 23.668], [8.429, 10.039, 21.711], [0.425, 4.769, 18.281], [5.708, 3.038, 21.908], [3.18, 6.538, 21.71], [6.038, 8.29, 23.719], [9.657, 6.489, 18.157], [0.456, 10.036, 21.907], [9.625, 4.771, 20.033], [4.597, 1.288, 22.191], [7.183, 10.038, 23.297], [5.708, 6.54, 21.905], [5.082, 8.698, 11.778], [5.719, 0.945, 15.433], [8.141, 7.533, 13.809], [3.32, 6.85, 16.667], [8.054, 5.845, 15.719], [4.198, 8.23, 16.338], [7.011, 8.283, 16.187], [0.93, 9.991, 15.183], [5.674, 1.53, 17.5], [7.256, 1.338, 19.061], [6.5, 1.812, 13.261], [3.297, 4.665, 13.025], [1.609, 5.253, 14.375], [3.329, 5.833, 15.485], [0.425, 3.152, 14.06], [1.744, 0.131, 9.758], [4.919, 5.872, 13.978], [9.725, 2.829, 13.136], [1.323, 9.878, 17.258]]}, "structure_after_r2SCAN": {"cell_angstrom": [10.5, 10.5, 29.0], "elements": "Si O Si O Si O Si Si O O O Si O Si O O O Si O O O O Si O Si O O O O Si O O O O O O Si Si Si Si Si O O O O O Si O O O O O O O O O Si O O O Si Si O O O Si O Si O O Si Si O O Hf Hf O O Hf O Hf O O O O Hf Hf O Hf O Hf O O Hf O O O O O Hf O Hf O O O O Hf O O O O Hf O O Hf O O Hf Hf O O Hf O Hf Hf O Hf O O O Hf O O O Hf O O O O O O Hf Hf O Gd O O Be O O O Gd Gd O Gd O Gd O O O Gd Be O", "tags": "0101000011111101111111011001100100101110100001111000001000010100110100101212211221211221122211122111212111112212111122111222121212212212221212221111111111111111111", "positions_angstrom": [[3.743, 9.258, 7.375], [5.642, 2.54, 11.309], [0.996, 9.025, 6.533], [3.453, 9.911, 11.5], [5.669, 6.847, 7.541], [3.729, 0.395, 7.588], [1.188, 6.043, 6.214], [9.689, 3.949, 5.983], [6.137, 10.341, 12.802], [3.106, 2.013, 10.892], [9.056, 3.982, 12.46], [8.729, 1.375, 9.407], [1.298, 8.264, 10.611], [3.61, 5.371, 11.413], [6.398, 7.084, 8.966], [1.644, 7.636, 13.347], [7.472, 3.642, 16.89], [8.764, 7.399, 15.334], [10.327, 4.564, 10.126], [9.188, 0.281, 10.518], [9.248, 3.164, 15.03], [1.049, 0.544, 12.123], [3.985, 4.706, 6.335], [4.675, 6.576, 11.47], [8.031, 4.212, 15.448], [5.349, 4.508, 5.41], [6.988, 3.467, 7.243], [8.58, 2.75, 10.191], [9.618, 9.322, 12.542], [10.188, 5.199, 8.648], [9.614, 4.097, 7.61], [5.488, 7.984, 13.517], [8.946, 6.193, 8.933], [3.477, 3.138, 6.574], [2.039, 5.895, 11.468], [4.702, 2.614, 8.656], [10.904, 3.001, 15.301], [8.944, 7.854, 12.307], [4.428, 2.813, 10.297], [4.295, 1.884, 7.271], [8.911, 4.151, 10.906], [2.595, 9.152, 6.226], [4.532, 5.652, 7.586], [8.241, 4.316, 5.277], [0.747, 9.041, 8.144], [3.891, 4.357, 10.224], [1.203, 7.245, 11.846], [7.832, 7.756, 11.045], [10.116, 6.822, 11.877], [8.18, 1.117, 6.239], [0.695, 7.567, 5.867], [9.844, 1.242, 8.248], [0.072, 10.287, 6.045], [0.232, 5.026, 5.396], [9.202, 1.439, 12.913], [2.716, 5.594, 5.81], [6.854, 4.629, 6.092], [5.634, 1.477, 6.459], [7.288, 1.22, 8.65], [10.261, 7.975, 15.622], [9.772, 1.103, 6.597], [9.907, 0.325, 11.982], [5.046, 8.304, 7.038], [3.22, 8.6, 8.768], [7.605, 5.161, 10.698], [7.684, 6.553, 9.871], [6.85, 6.189, 6.602], [1.775, 9.13, 9.366], [0.929, 5.877, 7.825], [10.278, 2.436, 5.799], [2.43, 0.577, 11.143], [7.044, 1.832, 7.154], [0.842, 1.489, 15.732], [3.968, 2.961, 21.372], [6.252, 8.031, 17.643], [2.719, 6.453, 22.959], [6.822, 4.707, 23.382], [2.603, 4.817, 19.404], [4.077, 9.956, 19.278], [1.573, 4.704, 23.385], [2.72, 2.955, 22.959], [5.052, 1.262, 19.766], [9.218, 2.954, 21.373], [10.212, 9.993, 17.813], [6.805, 4.057, 14.385], [10.631, 8.203, 21.854], [7.97, 2.956, 22.959], [5.524, 9.986, 17.841], [3.684, 2.886, 19.246], [1.575, 8.204, 23.379], [5.382, 8.207, 21.854], [6.497, 9.957, 21.569], [5.073, 4.721, 19.81], [6.281, 4.73, 18.227], [1.074, 4.362, 15.926], [1.575, 1.206, 23.382], [9.216, 6.458, 21.372], [10.45, 1.266, 19.725], [7.412, 6.359, 17.935], [5.296, 9.609, 14.681], [4.016, 4.709, 23.331], [8.936, 6.504, 19.258], [1.245, 6.452, 21.569], [5.004, 3.136, 17.781], [2.6, 8.39, 19.18], [4.921, 6.259, 17.692], [8.996, 10.036, 19.323], [2.37, 6.575, 17.424], [1.247, 2.956, 21.568], [3.966, 9.955, 21.371], [3.485, 10.11, 14.414], [10.632, 4.703, 21.856], [2.684, 0.851, 18.995], [7.846, 4.505, 19.486], [1.072, 1.127, 17.791], [10.255, 2.963, 17.672], [9.267, 1.209, 23.33], [2.718, 9.954, 22.956], [0.981, 8.204, 17.853], [2.203, 2.92, 17.882], [5.126, 8.09, 19.653], [10.632, 1.206, 21.855], [6.824, 1.205, 23.384], [7.968, 6.456, 22.958], [9.115, 2.932, 19.279], [4.017, 8.206, 23.329], [3.614, 6.565, 19.262], [4.016, 1.207, 23.324], [7.853, 8.465, 19.048], [9.264, 4.707, 23.327], [5.382, 4.707, 21.855], [10.344, 8.204, 19.706], [9.267, 8.206, 23.331], [9.216, 9.957, 21.373], [1.137, 4.705, 17.999], [6.496, 2.956, 21.57], [3.967, 6.456, 21.372], [6.825, 8.208, 23.382], [10.32, 6.409, 17.866], [1.243, 9.954, 21.569], [10.393, 4.654, 19.714], [5.384, 1.206, 21.853], [7.97, 9.956, 22.96], [6.496, 6.458, 21.568], [5.29, 8.785, 11.529], [6.23, 0.886, 15.2], [8.304, 7.449, 13.712], [3.932, 6.795, 16.418], [8.566, 5.751, 15.538], [4.798, 8.158, 16.171], [7.563, 8.25, 16.073], [1.447, 9.694, 14.681], [6.335, 1.472, 17.285], [7.992, 1.254, 18.812], [6.759, 1.864, 13.128], [3.743, 4.639, 12.869], [2.024, 5.351, 14.116], [3.813, 5.935, 15.144], [0.799, 3.23, 13.719], [1.764, 0.194, 9.708], [5.466, 5.829, 13.701], [9.818, 2.93, 13.222], [1.899, 9.715, 16.825]]}, "run_times": ["melt and quench of 2 cells with the learned potential PET-MAD, 64 runs (163 atoms): 2,070 to 7,181 s each on 4 vCPUs (AMD EPYC, Intel Xeon).", "r²SCAN relaxation in VASP, 127 runs (163 atoms): 736 to 7,932 s each on 16 vCPUs (AMD EPYC, Intel Xeon).", "HSE06 single point in VASP, 4 runs (163 atoms): 1,262 to 3,246 s each on 16 vCPUs (AMD EPYC)."]}